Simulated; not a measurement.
{"material": "amorphous Fe₅₄Co₂₃P₂₃", "nominal_atomic_percent": {"Co": 23.0, "Fe": 54.0, "P": 23.0}, "how_its_cells_were_made": "The learned potential PET-OMat-S 1.0 cooled 4 melts of about 100 atoms (starting temperature 1500 to 1700 K) at 16 to 19 K/ps, with its pressure corrected to DFT's, to 45% of their starting temperature, and then to 300 K in a few ps. VASP, in r²SCAN at one k-point, with collinear spin from a ferromagnetic start, then relaxed each glass's atoms and volume at 0 K. So fast a quench leaves more disorder than a real glass has, and the composition may really crystallise or unmix.", "cell": "Number 4 of 4. One cell's values scatter about the glass's.", "atoms_in_the_cell": {"Co": 23, "Fe": 54, "P": 23}, "structure": {"method": "A learned potential's quench, relaxed in r²SCAN by VASP.", "cubic_cell_side_angstrom": 10.48, "positions_angstrom": {"Co": [[1.45, 8.0, 1.63], [6.82, 7.72, 4.85], [9.06, 10.21, 0.21], [8.13, 1.52, 8.77], [5.63, 8.7, 10.46], [3.3, 7.13, 2.93], [1.71, 10.12, 8.22], [2.27, 6.57, 7.43], [0.74, 3.34, 5.36], [3.08, 9.06, 4.69], [5.07, 8.78, 6.32], [9.65, 5.29, 6.69], [4.31, 3.12, 8.41], [3.69, 5.08, 1.56], [1.87, 2.22, 3.41], [2.93, 5.32, 5.2], [3.06, 5.2, 9.49], [5.8, 5.27, 8.39], [3.77, 2.52, 1.7], [1.47, 0.68, 5.39], [9.44, 3.27, 10.21], [5.19, 5.42, 3.75], [1.43, 5.56, 2.77]], "Fe": [[7.94, 1.31, 6.32], [9.72, 9.38, 2.39], [7.68, 7.0, 7.13], [4.38, 7.2, 8.67], [7.68, 4.08, 7.44], [5.05, 0.94, 0.04], [9.96, 1.39, 4.04], [8.46, 5.75, 9.26], [4.81, 2.9, 3.87], [7.62, 1.9, 0.69], [8.58, 3.29, 2.48], [3.24, 2.68, 5.73], [10.47, 1.18, 9.27], [1.54, 10.0, 3.03], [1.12, 9.93, 0.38], [1.79, 7.74, 9.42], [8.08, 8.86, 8.71], [5.59, 9.7, 3.94], [0.43, 5.43, 9.23], [9.62, 9.85, 6.81], [7.57, 5.49, 5.26], [7.82, 7.79, 0.74], [1.56, 3.66, 0.97], [0.07, 1.72, 1.4], [1.13, 7.66, 3.97], [1.26, 8.59, 6.28], [5.59, 1.03, 5.66], [5.66, 7.58, 2.27], [7.55, 5.85, 2.72], [9.31, 7.54, 5.16], [7.07, 1.65, 3.8], [6.03, 3.59, 1.78], [5.85, 5.87, 0.42], [1.82, 1.94, 7.54], [3.51, 0.14, 6.43], [8.12, 9.99, 4.45], [5.32, 6.27, 6.28], [3.88, 9.44, 1.9], [3.47, 9.54, 9.91], [8.76, 3.26, 5.22], [10.11, 7.32, 7.76], [3.63, 0.74, 3.94], [3.73, 7.28, 0.53], [9.8, 5.38, 4.15], [9.93, 5.12, 1.25], [10.05, 7.56, 10.48], [6.87, 10.02, 1.81], [2.47, 1.66, 10.04], [5.64, 3.76, 6.0], [9.87, 3.27, 7.8], [5.91, 0.07, 8.01], [1.64, 4.32, 7.32], [6.59, 3.44, 9.66], [9.75, 7.05, 2.44]], "P": [[6.89, 3.9, 3.92], [7.22, 9.36, 6.49], [8.65, 0.87, 2.33], [6.64, 7.18, 9.19], [5.33, 1.09, 2.36], [1.11, 3.26, 9.31], [0.94, 6.21, 5.71], [3.18, 8.59, 7.47], [2.29, 1.01, 1.62], [1.72, 6.02, 0.65], [7.0, 10.42, 9.99], [0.2, 3.58, 3.09], [6.22, 2.27, 7.69], [3.81, 4.93, 7.26], [10.45, 9.58, 4.64], [10.29, 9.3, 9.01], [4.64, 7.49, 4.53], [3.81, 0.97, 8.45], [7.81, 8.2, 3.03], [10.19, 1.6, 6.44], [3.03, 4.13, 3.39], [7.79, 4.55, 0.71], [4.44, 3.68, 0.02]]}}, "density": {"method": "The volume that VASP's r²SCAN gave after the learned potential's quench.", "known_error": "Against 31 measured amorphous metals it was 3% high on average, and its root-mean-square error in a change was 9%.", "g_per_cm3": 7.33}}